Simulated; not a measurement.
{"fragment": "CNH", "formula": "CHN", "face": "Al₃Sc(111)", "about": "Part of a network of reactions for the thermal atomic layer deposition of Al3Sc on itself. The slab was cut from the crystal at rev-vdW-DF2's lattice (a = 4.094 Å), and is 7.3 Å thick, with its lowest 50% of atoms held and Al and Sc outermost. In rev-vdW-DF2 it had the lowest surface energy of 9 endings of 5 low-index faces that aren't polar, each in its smallest cell, at chemical potentials midway between those of the film's equilibria with its two neighbouring solids. In rev-vdW-DF2's tests of this slab with Cl, CO and an adatom, a finer k-mesh than the energies' moved an energy of adsorption by up to 0.03 eV (2.3%), a wider cell (where the site was the same) by 0.04 eV (2.8%), and more held layers by 0.11 eV (7.6%), where the percentages are of those energies' mean size.", "method": "Plane-wave PAW DFT. rev-vdW-DF2 made the structures and vibrations, from starts that learned potentials proposed, and r²SCAN+rVV10, optB88-vdW and RPBE are single points on those structures. optB88-vdW is close kin to rev-vdW-DF2, so their agreement shows little, and RPBE has no dispersion, so it binds large fragments too weakly. A star marks what is adsorbed. Each fragment is alone in its cell on a clean face, where a film that grows is crowded and rough. Energies are electronic, with no zero-point energy unless they say so. The slab is Al48Sc16, with its lowest 32 atoms held, in a cell of 1.16 nm² by 22.5 Å, with a dipole correction. Its k-mesh is 2×2 shifted for structures and 3×3 shifted for energies, which are extrapolated from a Gaussian smearing of 0.2 eV. Each energy had a search for lower electronic states. rev-vdW-DF2's also tested for a magnet, and the other methods have spin only where it found one. Free molecules and solids were relaxed in rev-vdW-DF2 too, in cells and meshes of their own, and each method has one cutoff for them and the slab. Atoms count as bonded within 1.22 times the sum of their covalent radii plus 0.1 Å, and hollows of different stacking aren't told apart. Wavenumbers are with the slab held still, so by the reduced mass the stretch of a bond to one of its atoms is too low, by up to about half where that atom is much the lighter.", "search": "The learned potential PET-MAD relaxed 40 starts, which were made by docking it at random sites. It then tried 16 changes to the lowest. Another learned potential relaxed 96 more starts. DFT relaxed 2 of the proposed structures.", "known_errors": ["Against 9 binding energies of H, O and small molecules on Ru, Rh and Ir, derived from measurements, the mean absolute error was 0.33 eV (29% of the mean size) in rev-vdW-DF2, 0.49 (43%) in r²SCAN+rVV10, 0.33 (29%) in optB88-vdW and 0.29 (25%) in RPBE. In rev-vdW-DF2, all of them were too strong. RPBE's error is mostly that of NH₃ and two alkanes, which it binds too weakly or not at all. In rev-vdW-DF2, 7 differences between them of over 0.2 eV (0.61 on average) were 25% off, and 100% had the right sign. So rev-vdW-DF2 missed our pass mark (0.2 eV and 25%, with differences under 50% off and 85% right in sign). Trends between faces are barely tested. No measured case had a halogen, a precursor or a large ligand, or was on Mo or a compound.", "A random 75 early fragments were searched again, about three times as hard and from another seed. In rev-vdW-DF2 that found a state over 0.1 eV lower (3% of a mean formation energy) in 6 of them, by at most 0.8 eV. The larger ones among them had had about 50 to 65 starts on PET-MAD, where later ones have 112."], "formation_energy_eV": {"reaction": "CH4(g) + NH3(g) → CNH* + 3 H2(g)", "rev-vdW-DF2": 1.92, "r²SCAN+rVV10": 2.07, "optB88-vdW": 1.77, "RPBE": 2.79, "range": "1.02 eV, 48% of their mean size (0.30 eV without RPBE)", "signs": "agree"}, "in_rev-vdW-DF2": {"bonded": "C to 3 Al and 1 Sc; N to 2 Al and 1 Sc", "bonds_to_the_slab_Å": {"C1–Al(s)": [1.95, 2.07, 2.09], "C1–Sc(s)": [2.35], "N2–Al(s)": [2.05, 2.05], "N2–Sc(s)": [2.32]}, "own_bonds_Å": {"C1–N2": 1.52, "N2–H3": 1.03}, "bader_charge_e": -2.73, "bader_charges_e": {"C1": -1.62, "N2": -1.47, "H3": 0.35}, "work_function_eV": {"clean": 4.43, "with_it": 4.08}, "d_band_centre_of_the_bonded_atoms_when_clean_eV": 1.94, "largest_move_of_a_slab_atom_Å": 0.42, "wavenumbers_cm-1": "285 288 347 376 472 811 881 1137 3269", "poses_and_their_eV_above_it_on_the_structures_mesh": [["C to 3 Al and 1 Sc; N to 2 Al and 1 Sc", 0.0], ["C to 2 Al and 1 Sc; N to 1 Al and 1 Sc", 0.37]], "structure_Å": "C1 0.00 0.00 0.02; N2 0.02 1.26 0.86; H3 0.00 1.09 1.88; Sc(s) 0.03 0.09 -2.34; Al(s) 0.05 -1.95 0.04; Al(s) -1.73 1.12 -0.21; Al(s) 1.77 1.09 -0.18; Sc(s) 0.03 3.36 -0.11"}, "run_times": ["a search for a fragment's poses with the learned potential PET-MAD (67 atoms): 179 s on 16 vCPUs (AMD EPYC).", "relaxations with a learned potential, and not DFT (67 atoms): 4 s on one shared H100.", "rev-vdW-DF2 relaxation of a slab, 3 runs (64 to 67 atoms): 17 to 52 s each on 16 vCPUs (AMD EPYC).", "rev-vdW-DF2 single point on a slab, with a search for lower electronic states, 3 runs (64 to 67 atoms): 12 to 196 s each on 16 vCPUs (AMD EPYC).", "r²SCAN+rVV10 single point on a slab, with a search for lower electronic states, 2 runs (64 to 67 atoms): 69 to 112 s each on 16 vCPUs (AMD EPYC).", "optB88-vdW single point on a slab, with a search for lower electronic states, 2 runs (64 to 67 atoms): 29 to 40 s each on 16 vCPUs (AMD EPYC).", "RPBE single point on a slab, with a search for lower electronic states, 2 runs (64 to 67 atoms): 25 to 32 s each on 16 vCPUs (AMD EPYC).", "rev-vdW-DF2 force constants of an adsorbate by finite differences in the DFT code (67 atoms): 241 s on 16 vCPUs (AMD EPYC)."]}